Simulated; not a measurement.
{"formula": "BaCaN", "space_group": "R3m", "property": "one free layer's structure and bands, and the energy to peel it off the crystal", "method": {"name": "r²SCAN+rVV10", "program": "dft", "known_error": "In our tests its exfoliation energies lay within the wide scatter of measurements for three crystals and 35% under the one measurement for a fourth, and of gapless layers only graphene has been compared, whose work function it put 0.3 eV too low."}, "notes": ["The layer is polar, so its work functions are for its lower face and then its upper one, by the heights in its structure.", "The layer's values leave out spin–orbit coupling.", "The layer was relaxed with about 14 Å of vacuum between its images, keeping its symmetry, and wasn't tested for distortions or unstable vibrations. Its cell is converged to about 0.3% by its stress, with any steps made between relaxations in fixed cells.", "The space group and the ground state are the bulk crystal's, as are the sizes of the errors in the later notes, though their warnings about the method hold for the layer too."], "caution": "Some of these results are doubtful; see the notes after them.", "structure": {"free_layer": {"layer_group_in_its_standard_setting": "p3m1", "cell": {"a": 3.748, "b": 3.748, "gamma": 120.0}, "columns": ["element", "x", "y", "height_Å"], "atoms": [["Ba", 0.0, 0.0, -1.379], ["Ca", 0.3333, 0.6667, 1.379], ["N", 0.6667, 0.3333, 0.196]], "relaxed_in": "r²SCAN+rVV10"}, "bulk_crystal": {"cell": {"a": 3.76, "c": 21.017}, "sites": [["Ba", "3a", 0, 0, 0], ["Ca", "3a", 0, 0, 0.4647], ["N", "3a", 0, 0, 0.7399]], "relaxed_in": "r²SCAN+rVV10", "starting_structure": "a calculated one from the Open Quantum Materials Database"}}, "values": {"exfoliation_energy_meV_per_Å2": 65.0, "exfoliation_energy_meV_per_atom": 265, "layer_band_gap_eV": 0.0, "layer_states_at_fermi_level_per_eV_per_atom": 1.17, "layer_work_function_eV": [3.35, 3.7], "layer_step_in_vacuum_level_eV": 0.34, "layer_magnetic_order": "none", "layer_thickness_between_outermost_nuclei_Å": 2.76, "layer_strain_when_freed_percent": -0.3, "layer_spacing_in_the_crystal_Å": 7.01, "shortest_contact_between_layers_Å": 4.77}, "ground_state": {"method": "r²SCAN+rVV10", "program": "dft", "energy_above_hull_meV_per_atom": 49, "magnetic_order": "none"}, "notes_on_the_results": {"notes": ["Those differ slightly, which adds to the error of any difference between the runs, and can by itself fail a check.", "The shortest contact between the crystal's layers is Ba–Ca, which may be partly a chemical bond, unlike those in the van der Waals crystals of our tests."]}, "run_times": {"this_property": ["r²SCAN+rVV10 single point, 3 runs (3 atoms, 2,250 k-points): 20 to 51 s each on 4 vCPUs (AMD EPYC), summing to 2.0 min.", "r²SCAN+rVV10 single point (3 atoms, 2,250 k-points): 30 s on 16 vCPUs (AMD EPYC).", "r²SCAN+rVV10 single point, 2 runs (3 atoms, 225 k-points, cell with vacuum): 9 to 14 s each on 4 vCPUs (AMD EPYC).", "r²SCAN+rVV10 relaxation in a fixed cell, 3 runs (3 atoms, 225 k-points, cell with vacuum): from 23 s (3 steps) to 63 s (5 steps) on 4 vCPUs (AMD EPYC), summing to 2.2 min.", "r²SCAN+rVV10 single point with band energies (3 atoms, 225 k-points, bands at 128 k-points, cell with vacuum): 25 s on 4 vCPUs (AMD EPYC).", "Together these used 28 vCPU-minutes."]}}